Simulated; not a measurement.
{"formula": "MgAu6Ge", "space_group": "P4/mmm", "property": "Mössbauer parameters", "of": {"nucleus": "197Au"}, "method": {"name": "r²SCAN", "program": "dft", "known_error": "Those of linear gold(I) were 11 to 38% too small, and those of square-planar gold(III) up to 1.9 mm/s off, most of all where the measured one is near zero."}, "notes": ["Spin–orbit coupling is left out, which can move the gradients at and beside Au. In our tests it moved some heavy elements' by next to nothing, and Bi's in Bi₂Se₃ by over half."], "structure": {"cell": {"a": 4.109, "c": 8.327}, "sites": [["Mg", "1a", 0, 0, 0], ["Au", "1c", 0.5, 0.5, 0], ["Au", "1d", 0.5, 0.5, 0.5], ["Au", "4i", 0, 0.5, 0.2448], ["Ge", "1b", 0, 0, 0.5]], "relaxed_in": "r²SCAN", "starting_structure": "a calculated one from the Alexandria database"}, "values": {"sites": {"Au1": {"isomer_shift_mm_per_s": null, "quadrupole_splitting_mm_per_s": -0.99, "Vzz_1e21_V_per_m2": -9.3, "asymmetry": 0, "Vzz_axis": "along c"}, "Au2": {"isomer_shift_mm_per_s": null, "quadrupole_splitting_mm_per_s": -0.91, "Vzz_1e21_V_per_m2": -8.55, "asymmetry": 0, "Vzz_axis": "along c"}, "Au3": {"isomer_shift_mm_per_s": null, "quadrupole_splitting_mm_per_s": -1.03, "Vzz_1e21_V_per_m2": -9.67, "asymmetry": 0.03, "Vzz_axis": "at right angles to c"}}}, "ground_state": {"method": "r²SCAN", "program": "dft", "energy_above_hull_meV_per_atom": 102, "magnetic_order": "none"}, "notes_on_the_results": {"notes": ["The parameters are for atoms at rest. Velocities are for the γ ray of 77.3 keV. The splitting has the sign of eQVzz, for the ground level's tabulated quadrupole moment Q of +547 mb (Stone, IAEA, INDC(NDS)-0833, 2021). A site's number counts its element's sites in the structure's order.", "At Au1 the isomer shift comes out as +0.97 mm/s.", "At Au2 the isomer shift comes out as −0.07 mm/s.", "At Au3 the isomer shift comes out as +0.65 mm/s.", "By Löwdin's projections in the DFT code, Au1's d orbitals hold 9.79 electrons, and dxy + dx²−y² − (dxz + dyz)/2 − dz² is +0.02, with z along the axis of Vzz; Au2's d orbitals hold 9.71 electrons, and dxy + dx²−y² − (dxz + dyz)/2 − dz² is −0.04, with z along the axis of Vzz; Au3's d orbitals hold 9.76 electrons, and dxy + dx²−y² − (dxz + dyz)/2 − dz² is −0.01, with z along the axis of Vzz. These counts move charge from anions to cations, so they compare only between sites with like neighbours, and to about 0.03 electron. A positive imbalance makes Vzz more positive, but uneven p orbitals, which aren't counted, often outweigh it.", "The isomer shift is against a source in Pt, from the density at the nucleus by a straight line that is fitted to the measured shifts of 12 sites. It misses those by nearly a fifth of their range, so the shift isn't given as a value."]}, "run_times": {"this_property": ["r²SCAN single point with electric field gradients (8 atoms, 2,744 k-points): 97 s on 4 vCPUs (Intel Xeon).", "r²SCAN single point with electric field gradients on a coarser k-mesh as a check (8 atoms, 1,280 k-points): 39 s on 4 vCPUs (Intel Xeon).", "r²SCAN single point (8 atoms, 576 k-points): 22 s on 4 vCPUs (Intel Xeon).", "Together these used 11 vCPU-minutes."]}}